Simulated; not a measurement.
{"formula": "BiS2", "space_group": "C2/m", "property": "relaxed structure and formation energy", "method": {"name": "r²SCAN+rVV10", "program": "dft", "known_error": "On layered crystals in our tests, it missed measured formation enthalpies by 0.08 eV per atom and volumes by 1.9% on average. Its competing phases and elements may have used any of our builds. Put on one zero, their energies agreed within 0.13 meV per atom in nine of ten, but about one magnetic run in fifty ended in another state."}, "notes": ["A learned potential took the relaxation's first steps, and DFT finished it. No distortion of lower symmetry was looked for, except any that an order of spins or orbitals brings, so the crystal may be unstable against one.", "The values with spin–orbit coupling rest on a further run, with no atom moved. All the others leave it out. In our tests on four compounds of Pb, formation energies lay 0.12 eV per atom below measured enthalpies on average without the coupling, and 0.03 below with it.", "The hull is built from a list of measured and predicted phases of these elements, in the same method. Most of those were relaxed by a learned potential and then loosely by DFT, which in a few left the potential's cell as it was.", "Without spin–orbit coupling, which lowers free atoms of Tl, Pb, Bi and Po, the cohesive energy is too high.", "A label such as S1 counts that element's sites, in the structure's order.", "A crystal with this formula and space group has been made, but this one began from another, predicted structure, and needn't have the same arrangement of atoms.", "The formation energy is relative to rhombohedral Bi and orthorhombic S₈.", "Without spin–orbit coupling, the gap in r²SCAN+rVV10 of a compound of Pb, Bi or Po can be far wider than the real one, as it is in PbTe and Bi₂Te₃.", "With spin–orbit coupling a gap in r²SCAN+rVV10 is usually too narrow, so it needn't be nearer the real one than the gap without."], "values": {"formation_energy_eV_per_atom": -0.33, "energy_above_hull_meV_per_atom": 48, "cohesive_energy_eV_per_atom": 3.23, "band_gap_eV": 1.33, "gap_is_direct": false, "least_direct_gap_eV": 1.68, "density_g_per_cm3": 5.68, "volume_Å3_per_atom": 26.61, "magnetic_order": "none", "formation_energy_with_spin_orbit_eV_per_atom": -0.225, "band_gap_with_spin_orbit_eV": 1.08, "least_direct_gap_with_spin_orbit_eV": 1.28, "dimensions_of_bonding": 2, "is_polar": false, "nearest_neighbours_Å": {"S–S": 2.12, "Bi–S": 2.61}, "neighbours": {"Bi": "8 S (5 at 2.61 to 2.86 and 3 at 3.25 to 3.43 Å)", "S1": "4 Bi (1 at 2.61, 2 at 2.78 and 1 at 3.25 Å)", "S2": "1 S at 2.12 Å and 4 Bi (2 at 2.86 and 2 at 3.43 Å)"}, "shortest_distances_of_other_pairs_Å": {"Bi–Bi": 3.99}, "lowest_mixture_of_other_formulas": [{"formula": "Bi2S3", "space_group": "Pnma", "share_of_atoms": 0.833, "formation_energy_eV_per_atom": -0.454, "structure_is_from": "the Materials Project"}, {"formula": "S", "share_of_atoms": 0.167}], "energy_above_that_mixture_meV_per_atom": 48}, "measured": ["Measured on BiS2 (monoclinic high-pressure phase, C2/m): band gap 1.1 eV (powder, UV-Vis-NIR spectroscopy)."], "structure": {"cell": {"a": 14.992, "b": 4.052, "c": 5.616, "beta": 110.62}, "sites": [["Bi", "4i", 0.1539, 0, 0.0991], ["S", "4i", 0.2122, 0, 0.7136], ["S", "4i", 0.4789, 0, 0.1613]], "relaxed_in": "r²SCAN+rVV10", "before_relaxation": {"source": "a calculated one from the Alexandria database", "space_group": "C2/m", "cell": {"a": 15.529, "b": 4.095, "c": 5.748, "beta": 107.4}, "sites": [["Bi", "4i", 0.1569, 0, 0.1043], ["S", "4i", 0.2141, 0, 0.7217], ["S", "4i", 0.4678, 0, 0.137]]}}, "notes_on_the_results": {"notes": ["Through its 8 S, Bi shares faces with 3 Bi, edges with 6 Bi, and corners with 2 Bi.", "The strongest bonds, judged by their lengths, form layers, and the shortest contact between those is Bi–S at 3.25 Å.", "Another structure of this formula, one from the Materials Project in space group C2/m too but with its atoms arranged differently, lies 36 meV per atom below the crystal. That structure has a formation energy of −0.367 eV per atom and 24.1 Å³ per atom, and is listed with 12 atoms in its primitive cell. On its own mesh of k-points, that structure's gap is 1.4 eV in r²SCAN+rVV10.", "No moments survive from a start with parallel spins.", "The band gap is indirect, from a point near k = (1.02, 0.19, −0.32) to the zone-boundary point k = (1, 0, 0). The least direct gap lies at a point near k = (1, 0.36, −0.5). Here k is in the reciprocal axes of the conventional cell."]}, "run_times": {"relaxation_and_ground_state": ["The learned potential PET-MAD, first guess at the structure, which DFT may not use (6 atoms): 20 s on 4 vCPUs (AMD EPYC).", "r²SCAN+rVV10 single point, 2 runs (6 atoms): 3 s (48 k-points) and 10 s (72 k-points, spin-polarised) on 4 vCPUs (AMD EPYC).", "r²SCAN+rVV10 relaxation (6 atoms, 72 k-points, 10 steps): 17 s on 4 vCPUs (AMD EPYC).", "r²SCAN+rVV10 relaxation (6 atoms, 243 k-points, 7 steps): 9 s on 16 vCPUs (AMD EPYC).", "r²SCAN+rVV10 single point with band energies, 4 runs (6 atoms, 64 k-points): from 4 s (bands at 15 k-points) to 9 s (bands at 112 k-points) on 4 vCPUs (AMD EPYC), summing to 28 s.", "r²SCAN+rVV10+SOC single point with band energies, 2 runs (6 atoms, 48 k-points): 5 s (with a search for the band edges over many further k-points) and 6 s (bands at 14 k-points) on 16 vCPUs (AMD EPYC).", "Together these used 11 vCPU-minutes."]}}